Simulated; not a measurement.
{"formula": "Ba7Rh2Ag2", "space_group": "P-1", "property": "plasma frequency and Fermi velocity", "method": {"name": "r²SCAN", "program": "The DFT code and BoltzTraP2 26.3.1", "known_error": "In our tests on 28 metals, its plasma frequencies missed the measured ones by 13% in the median and were mostly too high, most of all in the magnets Fe and FeSn, at 1.7 and 2.6 times the measured."}, "notes": ["BoltzTraP2 interpolated the bands from 5834 irreducible k-points. The sums over the Fermi surface are at 300 K, without spin–orbit coupling. The plasma frequency is Drude's, unscreened. All electrons are taken to have one mean free path λ, which isn't calculated. Correlations that make electrons heavier are left out."], "structure": {"cell": {"a": 7.713, "b": 7.754, "c": 7.818, "alpha": 101.83, "beta": 94.47, "gamma": 109.77}, "sites": [["Ba", "1a", 0, 0, 0], ["Ba", "2i", 0.0238, 0.6116, 0.2651], ["Ba", "2i", 0.427, 0.9593, 0.7417], ["Ba", "2i", 0.4785, 0.4949, 0.2369], ["Rh", "2i", 0.2967, 0.6994, 0.9982], ["Ag", "2i", 0.167, 0.124, 0.4514]], "relaxed_in": "r²SCAN", "starting_structure": "a calculated one from the Alexandria database"}, "values": {"plasma_frequency_eV": 1.65, "rms_fermi_velocity_1e5_m_per_s": 2.75, "resistivity_times_mean_free_path_1e-16_ohm_m2": 52.9, "lowest_plasma_frequency_eV": 1.39, "highest_plasma_frequency_eV": 1.94, "resistivity_times_mean_free_path_along_best_axis_1e-16_ohm_m2": 39.5, "resistivity_times_mean_free_path_along_worst_axis_1e-16_ohm_m2": 71.8}, "ground_state": {"method": "r²SCAN", "program": "dft", "energy_above_hull_meV_per_atom": 50, "magnetic_order": "none"}, "notes_on_the_results": {"notes": ["The plasma frequency is 1.94 eV at 9° from [11−1], 1.58 at 21° from [101] and 1.39 at 25° from b, with a root mean square of 1.65. On their own k-mesh, these sums have 0.53 states per eV and atom at the Fermi level.", "The resistivity times λ is 39.5 × 10⁻¹⁶ Ω m² at 6° from [11−1], 57.4 at 17° from [101] and 71.8 at 23° from [011], with a harmonic mean of 52.9."]}, "run_times": {"this_property": ["r²SCAN single point with band energies, 14 runs (11 atoms, 120 k-points): from 21 s (bands at 92 k-points) to 2.4 min (bands at 1,167 k-points) on 16 vCPUs (Intel Xeon), summing to 19 min.", "BoltzTraP2, band interpolation and Boltzmann transport, 4 runs (11 atoms, 6 bands): from 3 s (92 irreducible k-points) to 15 s (2,100 irreducible k-points) on 4 vCPUs (Intel Xeon), summing to 24 s.", "BoltzTraP2, band interpolation and Boltzmann transport (11 atoms, 6 bands, 5,834 irreducible k-points): 60 s on 32 vCPUs (AMD EPYC).", "Together these used 5.6 vCPU-hours."]}}